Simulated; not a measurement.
{"formula": "Ba5SiAt4", "space_group": "I4/m", "property": "electric field gradients and quadrupole couplings", "method": {"name": "r²SCAN+rVV10", "program": "dft", "known_error": "In our tests on 74 crystals, 83 quadrupole couplings of various elements lay typically 10% from the measured ones, and within 25% four times in five, though small ones can be far off."}, "notes": ["The gradients are for atoms at rest. Vzz is the tensor's principal value of largest size. A coupling is the size of eQVzz/h, for the isotope's tabulated quadrupole moment Q (Stone, IAEA, INDC(NDS)-0833, 2021). A site's number counts its element's sites in the structure's order.", "Spin–orbit coupling is left out, which can move the gradients at and beside At. In our tests it moved some heavy elements' by next to nothing, and Bi's in Bi₂Se₃ by over half.", "We haven't compared a gradient at At with measurement, so the known error doesn't cover it.", "The remaining notes are on the crystal's structure and ground state.", "Nearly all the compounds of At from which the hull is built are copies of like elements' compounds, so a missing competing phase is likelier than usual.", "Spin–orbit coupling, left out unless a result names it, is strong in At. In our r²SCAN tests it raised four astatides' formation energies by 0.2 eV per At atom, lowered KAtF₄'s by as much, and narrowed the astatides' gaps by up to 0.9 eV."], "caution": "Some of these results are doubtful; see the notes after them.", "structure": {"cell": {"a": 11.245, "c": 7.04}, "sites": [["Ba", "2a", 0, 0, 0], ["Ba", "8h", 0.2338, 0.4017, 0], ["Si", "2b", 0, 0, 0.5], ["At", "8h", 0.0877, 0.6885, 0]], "relaxed_in": "r²SCAN+rVV10", "starting_structure": "a guess, made by putting other elements into another crystal's structure, with its cell estimated from like compounds, by learned potentials and a fit to DFT's volumes"}, "values": {"sites": {"Ba1": {"Vzz_1e21_V_per_m2": -16.6, "asymmetry": 0.0, "Vzz_axis": "along c (towards a neighbouring Si)", "isotope": "137Ba", "quadrupole_coupling_size_MHz": 94.5, "highest_NQR_line_MHz": 47.3}, "Ba2": {"Vzz_1e21_V_per_m2": -7.72, "asymmetry": 0.29, "Vzz_axis": "at right angles to c (towards a neighbouring Si)", "isotope": "137Ba", "quadrupole_coupling_size_MHz": 44.1, "highest_NQR_line_MHz": 22.3}, "Si": {"Vzz_1e21_V_per_m2": 1.92, "asymmetry": 0.0}, "At": {"Vzz_1e21_V_per_m2": 5.28, "asymmetry": 0.11}}}, "ground_state": {"method": "r²SCAN+rVV10", "program": "dft", "energy_above_hull_meV_per_atom": 0, "magnetic_order": "none"}, "notes_on_the_results": {"notes": ["At Si and At, a coarser mesh of k-points may change the gradient by up to a quarter, or by 0.04 × 10²¹ V/m² where it is small."]}, "run_times": {"this_property": ["r²SCAN+rVV10 single point with electric field gradients, 2 runs (10 atoms): 29 s (500 k-points) and 67 s (1,215 k-points) on 16 vCPUs (Intel Xeon)."]}}